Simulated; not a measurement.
{"formula": "CeHg3Se2F6", "space_group": "C2/m", "property": "band gap", "method": {"name": "HSE06, without phonons or spin–orbit coupling, but for the values that name the coupling", "program": "dft", "known_error": "In our three tests on gaps that end in an empty f level, HSE06 without spin–orbit coupling lay 0 to 1.1 eV above the measured optical gap."}, "notes": ["The change that spin–orbit coupling makes to the gap is from HSE06 made self-consistent with it.", "Coordinates of k are in the reciprocal axes of the conventional cell."], "caution": "The crystal's structure or ground state is in some doubt; see the notes after the results.", "structure": {"cell": {"a": 13.074, "b": 8.156, "c": 4.071, "beta": 92.66}, "sites": [["Ce", "2a", 0, 0, 0], ["Hg", "2d", 0, 0.5, 0.5], ["Hg", "4f", 0.25, 0.25, 0.5], ["Se", "4i", 0.3241, 0, 0.241], ["F", "4i", 0.0949, 0, 0.538], ["F", "8j", 0.1012, 0.2127, 1.0518]], "relaxed_in": "r²SCAN+rVV10", "starting_structure": "a calculated one from the Alexandria database"}, "values": {"band_gap_eV": 2.49, "gap_type": "indirect", "valence_top_at": "zone-boundary point k = (0.5, 0.5, 0)", "conduction_bottom_at": "zone-boundary point k = (0.5, 0.5, −0.5)", "least_direct_gap_eV": 2.59, "least_direct_gap_at": "zone-boundary point k = (0.5, 0.5, 0)", "band_gap_with_spin_orbit_eV": 2.43, "least_direct_gap_with_spin_orbit_eV": 2.49}, "ground_state": {"method": "r²SCAN+rVV10", "program": "dft", "energy_above_hull_meV_per_atom": 6, "band_gap_eV": 1.45, "band_gap_with_spin_orbit_eV": 1.4, "magnetic_order": "none"}, "notes_on_the_results": {"notes": ["The remaining notes are on the crystal's structure and ground state.", "The crystal's relaxation moved far from the starting structure.", "The crystal's strongest bonds, judged by their lengths, formed layers before its relaxation, and now form a three-dimensional network.", "The crystal lies 6 meV per atom above another structure of this formula, one from our own calculations in space group P321."]}, "run_times": {"this_property": ["HSE06 single point with band energies (12 atoms, 64 k-points, bands at 3 k-points): 91 s on 16 vCPUs (AMD EPYC).", "HSE06 single point (12 atoms, 16 k-points): 22 s on 16 vCPUs (AMD EPYC).", "HSE06+SOC single point (12 atoms, 16 k-points): 2.5 min on 16 vCPUs (AMD EPYC).", "Together these used 70 vCPU-minutes."]}}